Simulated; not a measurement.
{"material": "amorphous Al₅₅La₃₂Si₁₃ oxide", "family": "amorphous high-κ oxides", "design": {"base": "Al", "second": "Si", "second_percent": 13, "third": "La", "third_percent": 32, "fourth": null, "fourth_percent": 0, "nitrogen": 0}, "nominal_atomic_percent": {"Al": 21.44, "La": 12.48, "O": 61.01, "Si": 5.07}, "method": "One cell of this glass, which learned potentials quenched from the melt and DFT then relaxed. One cell's values scatter about the glass's. Springs kept the hot anions from pairing. So fast a quench leaves more disorder than a real glass has, and the composition may really crystallise or unmix. VASP then calculated the cells in r²SCAN+rVV10 at one k-point, without spin. A cell counts as relaxed if no force is over 0.15 eV/Å. A learned potential proposes how the ions follow a strain or a field, and directions in which it slides are pinned. That can leave one cell's modulus a fifth too high. The moduli are Voigt's averages, an upper bound. Neighbours are counted within 1.32 times the cation's usual distance to its three nearest anions, and their means are over the cations. The mean bond length averages each kind of bond's median. The formation energy is from the elements' crystals and molecules, whose runs had their own cutoff and k-meshes, with no correction. The electrons' responses are plain r²SCAN's. The spectrum is of independent electrons on a finer mesh, with the empty bands raised by HSE06's shift. Tauc's line is fitted where α is 30,000 to 200,000 per cm, and no gap is given where it ends well below the cells' lowest transitions. The index is at 633 nm, from ε∞ in a finite field, with that spectrum's dispersion.", "check_against_measurements": {"summary": "Against measurements on dense films and bulk glasses of oxides and oxynitrides, this method's mean error, and its root-mean-square error in a change, were: density 1% low and 5% (45 cases); Young's modulus 18% low and 21% (29 cases); index 1% high and 3% (34 cases); dielectric constant κ 3% low and 37% (76 cases); Tauc gap 13% low and 23% (31 cases, and 1 with no value). Over amorphous materials of all sorts, they were 1% high and 2% for 50 bond lengths, and 1% high and 13% for 53 coordination numbers. No formation energy or thermal conductivity was compared.", "properties": {"density": {"bar": "met", "least_change_taken_as_resolved": "12%"}, "Young's modulus": {"bar": "missed, with an error in a change of 21% (23% among films), against a bar of 11% and 64% for predicting no change", "least_change_taken_as_resolved": "26%"}, "refractive index": {"bar": "missed, with an error in a change of 4.1% among films, against a bar of 3.5% and 19% for predicting no change", "least_change_taken_as_resolved": "7%"}, "dielectric constant κ": {"bar": "missed, with an error in a change of 37% (45% among films), against a bar of 15% and 90% for predicting no change", "least_change_taken_as_resolved": "57%"}, "Tauc gap": {"bar": "missed, with an error in a change of 23%, against a bar of 9% and 39% for predicting no change", "least_change_taken_as_resolved": "26%"}, "mean bond length": {"bar": "missed, with an error in a change of 2.7% among films, against a bar of 2% and 22% for predicting no change", "least_change_taken_as_resolved": "4%"}, "mean coordination number": {"bar": "missed, with an error in a change of 13% (15% among films), against a bar of 10% and 69% for predicting no change", "least_change_taken_as_resolved": "17%"}}}, "known_limit": "In the comparison with measurements, five of nine films with much La or Zr had a calculated κ of 1.6 to 1.8 times the measured one, though two of LaLuO₃ had a third too little. So a rise in κ that comes from adding either may not be real.", "atoms_in_the_cell": {"Al": 21, "La": 13, "O": 61, "Si": 5}, "density_g_per_cm3": 4.166, "youngs_modulus_gpa": 103.488, "mean_coordination": 5.128, "mean_bond_length_angstrom": 2.111, "formation_energy_ev_per_atom": -3.399, "bulk_modulus_gpa": 84.351, "shear_modulus_gpa": 39.941, "failures": [], "structure_from_the_learned_potential": {"cubic_cell_side_angstrom": 11.118, "positions_angstrom": {"Al": [[6.055, 9.66, 0.078], [4.693, 8.618, 5.642], [7.41, 6.917, 9.823], [4.34, 5.179, 5.914], [11.092, 3.146, 5.076], [3.033, 3.883, 0.449], [1.549, 9.465, 9.91], [1.965, 4.43, 6.556], [4.47, 8.391, 2.651], [6.042, 10.227, 8.322], [7.782, 1.41, 0.619], [10.287, 7.764, 10.217], [1.903, 1.564, 9.632], [5.681, 5.634, 3.027], [6.285, 1.031, 6.112], [10.075, 6.372, 1.864], [1.9, 9.187, 4.289], [10.759, 3.258, 8.418], [8.481, 8.216, 7.593], [6.309, 4.096, 0.235], [1.488, 8.239, 1.467]], "La": [[3.414, 2.557, 4.004], [9.66, 0.023, 8.943], [6.246, 0.044, 3.126], [10.943, 2.909, 1.076], [8.387, 3.922, 3.345], [3.263, 0.02, 6.98], [9.455, 10.148, 5.356], [2.869, 0.08, 1.311], [5.231, 2.965, 8.549], [1.179, 7.733, 7.011], [9.643, 9.993, 1.536], [2.211, 5.796, 3.46], [4.33, 6.799, 10.769]], "O": [[0.298, 1.708, 8.952], [0.433, 8.561, 4.905], [9.211, 0.966, 6.848], [7.316, 0.047, 5.139], [3.226, 1.758, 8.537], [0.562, 6.94, 9.571], [2.263, 5.328, 10.816], [9.327, 3.274, 5.519], [6.935, 7.196, 8.06], [9.476, 1.082, 0.141], [4.59, 4.09, 10.82], [5.805, 0.786, 7.796], [1.36, 1.57, 2.47], [2.867, 4.086, 2.15], [4.584, 6.723, 2.183], [6.565, 8.02, 10.872], [8.356, 8.916, 3.386], [5.204, 9.04, 4.051], [2.694, 6.005, 5.85], [1.474, 4.086, 4.758], [8.377, 7.829, 5.755], [6.975, 6.491, 3.82], [5.116, 9.594, 6.985], [2.081, 10.879, 3.989], [6.715, 5.421, 10.276], [5.144, 6.977, 6.032], [10.545, 3.216, 3.326], [9.599, 4.771, 1.375], [6.414, 4.515, 1.921], [5.189, 10.186, 9.821], [0.055, 4.303, 9.782], [2.12, 2.485, 11.102], [9.028, 3.112, 8.213], [0.756, 1.528, 5.149], [0.774, 9.776, 1.681], [0.707, 6.74, 1.891], [10.871, 9.424, 10.188], [1.95, 9.463, 8.214], [10.451, 0.062, 3.463], [2.409, 8.413, 11.097], [4.361, 7.155, 8.603], [1.906, 5.327, 8.156], [2.677, 8.373, 2.871], [7.026, 2.607, 6.464], [7.257, 10.785, 0.706], [4.747, 1.028, 5.263], [3.551, 3.599, 6.415], [1.953, 11.095, 10.333], [7.723, 9.749, 8.246], [2.961, 8.909, 5.656], [5.438, 5.041, 7.387], [9.467, 6.506, 3.529], [7.79, 1.82, 2.327], [9.635, 7.64, 0.717], [10.096, 9.053, 7.406], [4.454, 1.291, 2.368], [6.868, 2.54, 10.764], [4.696, 4.803, 4.231], [4.881, 9.534, 1.418], [8.986, 7.338, 9.176], [0.387, 3.644, 6.886]], "Si": [[5.495, 6.653, 7.602], [1.197, 5.44, 9.591], [8.633, 2.499, 6.761], [0.767, 0.742, 3.733], [8.256, 7.449, 4.14]]}}, "structure_relaxed_by_dft": {"cubic_cell_side_angstrom": 11.162, "positions_angstrom": {"Al": [[6.066, 9.709, 0.085], [4.713, 8.667, 5.672], [7.417, 6.958, 9.87], [4.359, 5.216, 5.935], [11.151, 3.152, 5.088], [3.037, 3.896, 0.44], [1.559, 9.501, 9.965], [1.969, 4.462, 6.566], [4.487, 8.432, 2.664], [6.078, 10.285, 8.354], [7.803, 1.405, 0.621], [10.323, 7.799, 10.267], [1.916, 1.562, 9.684], [5.716, 5.66, 3.044], [6.302, 1.048, 6.132], [10.129, 6.399, 1.892], [1.916, 9.231, 4.309], [10.83, 3.246, 8.439], [8.505, 8.256, 7.635], [6.333, 4.114, 0.239], [1.497, 8.257, 1.485]], "La": [[3.414, 2.57, 4.026], [9.731, 0.009, 8.957], [6.251, 0.054, 3.14], [10.972, 2.892, 1.06], [8.447, 3.92, 3.346], [3.289, 0.004, 7.052], [9.46, 10.173, 5.376], [2.869, 0.063, 1.333], [5.229, 2.993, 8.569], [1.17, 7.778, 7.031], [9.685, 10.029, 1.553], [2.258, 5.823, 3.472], [4.348, 6.808, 10.825]], "O": [[0.313, 1.693, 8.988], [0.442, 8.624, 4.942], [9.259, 0.96, 6.855], [7.322, 0.057, 5.147], [3.229, 1.776, 8.574], [0.539, 6.956, 9.621], [2.282, 5.336, 10.821], [9.387, 3.284, 5.532], [6.962, 7.237, 8.096], [9.5, 1.064, 0.142], [4.609, 4.089, 10.869], [5.822, 0.801, 7.82], [1.346, 1.555, 2.449], [2.872, 4.111, 2.143], [4.613, 6.757, 2.209], [6.561, 8.064, 10.912], [8.397, 8.941, 3.408], [5.219, 9.076, 4.07], [2.704, 6.044, 5.857], [1.474, 4.124, 4.773], [8.413, 7.857, 5.787], [7.003, 6.514, 3.854], [5.146, 9.635, 7.022], [2.081, 10.916, 3.968], [6.711, 5.461, 10.329], [5.147, 7.02, 6.07], [10.602, 3.194, 3.332], [9.668, 4.787, 1.406], [6.448, 4.543, 1.93], [5.241, 10.272, 9.859], [0.075, 4.3, 9.799], [2.119, 2.497, 11.145], [9.1, 3.106, 8.223], [0.789, 1.539, 5.143], [0.767, 9.79, 1.696], [0.722, 6.756, 1.925], [10.919, 9.459, 10.232], [1.941, 9.508, 8.257], [10.482, 0.051, 3.485], [2.413, 8.439, 11.151], [4.399, 7.16, 8.664], [1.875, 5.38, 8.152], [2.691, 8.409, 2.888], [7.078, 2.607, 6.481], [7.273, 10.829, 0.732], [4.759, 1.054, 5.29], [3.565, 3.641, 6.443], [1.98, 11.133, 10.379], [7.759, 9.808, 8.261], [2.979, 8.97, 5.681], [5.471, 5.07, 7.402], [9.505, 6.528, 3.555], [7.816, 1.839, 2.329], [9.698, 7.67, 0.739], [10.124, 9.088, 7.435], [4.439, 1.283, 2.403], [6.9, 2.557, 10.814], [4.713, 4.833, 4.245], [4.891, 9.579, 1.429], [8.997, 7.407, 9.239], [0.416, 3.624, 6.903]], "Si": [[5.523, 6.683, 7.636], [1.195, 5.463, 9.61], [8.687, 2.501, 6.772], [0.762, 0.739, 3.73], [8.29, 7.47, 4.169]]}}, "run_times": ["melt and quench on the learned potential PET-MAD-S 1.6 (with VASP's single points, to correct its pressure), 6 runs (100 atoms): 5,742 to 7,911 s each on 4 vCPUs (AMD EPYC).", "r²SCAN+rVV10 relaxation in VASP, 6 runs (100 atoms): 354 to 880 s each on 16 vCPUs (AMD EPYC, Intel Xeon).", "r²SCAN response to a field in VASP, 4 runs (100 atoms): 1,136 to 1,348 s each on 16 vCPUs (AMD EPYC, Intel Xeon).", "r²SCAN+rVV10 force constants in VASP, 4 runs (100 atoms): 361 to 987 s each on 16 vCPUs (AMD EPYC).", "r²SCAN+rVV10 elastic constants in VASP, 6 runs (100 atoms): 1,123 to 2,108 s each on 16 vCPUs (AMD EPYC, Intel Xeon).", "HSE06 levels in VASP, 4 runs (100 atoms): 117 to 218 s each on 16 vCPUs (AMD EPYC, Intel Xeon).", "r²SCAN optical spectrum in VASP, 4 runs (100 atoms): 718 to 845 s each on 16 vCPUs (AMD EPYC, Intel Xeon).", "r²SCAN response to a field in VASP (again, by damped steps, as the Born charges had missed their sum rule) (100 atoms): 1,618 s on 16 vCPUs (AMD EPYC)."]}